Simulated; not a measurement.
{"formula": "YTaO4", "space_group": "P2/c", "property": "Seebeck coefficient against doping and temperature", "of": {"carriers": "electrons"}, "method": {"name": "Boltzmann equation at a constant relaxation time, on r²SCAN's bands with spin–orbit coupling", "program": "The DFT code and BoltzTraP2 26.3.1", "known_error": "In our only tests with gaps over 1 eV in r²SCAN, on three oxides and TiCoSb, whose gaps reach 2.2 eV, it fell short of all 14 measured coefficients, typically by a third."}, "notes": ["BoltzTraP2 interpolated the bands from 235 k-points that symmetry leaves distinct, and misses further points near the edges by about 1 meV.", "Each mass is that of one parabolic band with as many electrons and the same conductivity or Seebeck coefficient.", "The values without an axis are for grains of all orientations side by side. In so low a symmetry the axes are the conductivity's principal ones, which are found anew at each doping and temperature.", "While one sign of carrier conducts, the coefficient depends on how the relaxation time changes with energy, and not on its length. The second set of values has scattering in proportion to the density of states, which in doped crystals missed measurements by more, nearly always falling short, and sometimes had the wrong sign.", "Doping only moves the Fermi level in the static crystal's bands, which is crude at 10²¹ per cm³. Phonon drag and polarons are left out, and whether the crystal can be so doped or so heated isn't calculated.", "The remaining notes are on the crystal's structure and ground state.", "In a wide-gap oxide of Ti, V, Nb, Ta, Mo or W, the gap in r²SCAN is typically 0 to 15% below the measured edge of absorption, by our tests."], "caution": "Some of these results are doubtful; see the notes after them.", "structure": {"cell": {"a": 5.115, "b": 5.459, "c": 5.305, "beta": 96.47}, "sites": [["Y", "2e", 0, 0.2339, 0.25], ["Ta", "2f", 0.5, 0.6947, 0.25], ["O", "4g", 0.2513, 0.0841, 0.5994], ["O", "4g", 0.2683, 0.4367, 0.9925]], "relaxed_in": "r²SCAN", "starting_structure": "a measured one from the Crystallography Open Database"}, "values": {"net_doping_per_cm3": [1e+18, 1e+19, 1e+20, 1e+21], "seebeck_coefficient_microvolt_per_K": {"300 K": [-635, -437, -244, -83], "600 K": [-725, -527, -330, -149], "900 K": [-775, -577, -380, -189]}, "seebeck_coefficient_with_scattering_by_density_of_states_microvolt_per_K": {"300 K": [-578, -381, -191, -33], "600 K": [-663, -464, -268, -85], "900 K": [-715, -516, -319, -128]}, "seebeck_coefficient_by_axis_microvolt_per_K": {"best conducting": {"300 K": [-635, -437, -244, -87], "600 K": [-726, -528, -332, -149], "900 K": [-775, -576, -379, -187]}, "second": {"300 K": [-637, -439, -245, -78], "600 K": [-730, -532, -336, -158], "900 K": [-788, -590, -393, -205]}, "third": {"300 K": [-632, -434, -241, -80], "600 K": [-716, -518, -321, -135], "900 K": [-760, -562, -364, -171]}}, "conductivity_over_relaxation_time_1e18_per_ohm_m_s": {"300 K": [0.015, 0.15, 1.4, 12], "600 K": [0.012, 0.12, 1.1, 9.9], "900 K": [0.0089, 0.089, 0.88, 7.8]}, "conductivity_over_relaxation_time_by_axis_1e18_per_ohm_m_s": {"best conducting": {"300 K": [0.022, 0.22, 2.2, 19], "600 K": [0.018, 0.18, 1.7, 15], "900 K": [0.014, 0.14, 1.3, 12]}, "second": {"300 K": [0.011, 0.11, 1.1, 9.4], "600 K": [0.0093, 0.093, 0.92, 8.0], "900 K": [0.0074, 0.074, 0.73, 6.7]}, "third": {"300 K": [0.01, 0.1, 1.0, 8.5], "600 K": [0.008, 0.08, 0.79, 6.5], "900 K": [0.0058, 0.058, 0.57, 4.9]}}, "fermi_level_above_the_conduction_band_bottom_eV": {"300 K": [-0.13, -0.07, 0.0, 0.1], "600 K": [-0.31, -0.2, -0.07, 0.07], "900 K": [-0.53, -0.35, -0.17, 0.02]}, "conductivity_mass_in_electron_masses": {"300 K": [1.9, 1.9, 2.0, 2.3], "600 K": [2.4, 2.4, 2.4, 2.8], "900 K": [3.2, 3.2, 3.2, 3.6]}, "seebeck_mass_in_electron_masses": {"300 K": [3.0, 3.0, 3.0, 2.9], "600 K": [3.0, 3.0, 3.0, 3.0], "900 K": [3.0, 3.0, 3.0, 2.9]}, "highest_power_factor_over_relaxation_time_1e10_W_per_m_K2_s": {"300 K": 11, "600 K": 22, "900 K": 28}, "doping_at_that_power_factor_per_cm3": {"300 K": 3e+20, "600 K": 8e+20, "900 K": 1e+21}, "seebeck_coefficient_at_that_power_factor_microvolt_per_K": {"300 K": -150, "600 K": -165, "900 K": -189}, "gap_of_these_bands_eV": 4.56}, "ground_state": {"method": "r²SCAN", "program": "dft", "energy_above_hull_meV_per_atom": 0, "magnetic_order": "none"}, "notes_on_the_results": {"notes": ["The bands have a gap of 4.56 eV, against a gap of 4.59 eV without spin–orbit coupling.", "Within 0.3 eV of their bottom, the conduction bands have minima at a point near k = (0.36, 0.5, 0.37) (2 valleys). Here k is in the reciprocal axes of the conventional cell. Valleys with a barrier of under 15 meV between them count as one.", "The highest power factor is sought among the dopings of 10¹⁷ to 10²¹ per cm³ that give the coefficient the carriers' own sign, and leave the Fermi level within 0.5 eV of the gap. At 900 K it is still rising at one of those limits."]}, "run_times": {"this_property": ["r²SCAN+SOC single point with band energies, 3 runs (12 atoms, 72 k-points): from 24 s (bands at 87 k-points) to 89 s (bands at 176 k-points) on 16 vCPUs, summing to 2.3 min.", "BoltzTraP2, band interpolation and Boltzmann transport (12 atoms, 12 bands, 235 irreducible k-points): 8 s on 4 vCPUs (Intel Xeon).", "BoltzTraP2, band interpolation and search for valleys (12 atoms, 12 bands, 235 irreducible k-points): 4 s on 4 vCPUs (Intel Xeon).", "Together these used 38 vCPU-minutes."]}}